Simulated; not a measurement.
{"formula": "Y3Au3Bi4", "space_group": "I-43d", "property": "Mössbauer parameters", "of": {"nucleus": "197Au"}, "method": {"name": "r²SCAN+rVV10", "program": "dft", "known_error": "Those of linear gold(I) were 11 to 38% too small, and those of square-planar gold(III) up to 1.9 mm/s off, most of all where the measured one is near zero."}, "notes": ["Spin–orbit coupling is left out, which can move the gradients at and beside Au and Bi. In our tests it moved some heavy elements' by next to nothing, and Bi's in Bi₂Se₃ by over half.", "The line was fitted to shifts from −1.47 to +2.45 mm/s, so one outside that range may be further off.", "The remaining notes are on the crystal's structure and ground state.", "Without spin–orbit coupling, the gap in r²SCAN+rVV10 of a compound of Pb, Bi or Po can be far wider than the real one, as it is in PbTe and Bi₂Te₃.", "With spin–orbit coupling a gap in r²SCAN+rVV10 is usually too narrow, so it needn't be nearer the real one than the gap without."], "caution": "The crystal's structure or ground state is in some doubt; see the notes after the results.", "structure": {"cell": {"a": 10.061}, "sites": [["Y", "12a", 0.375, 0, 0.25], ["Au", "12b", 0.875, 0, 0.25], ["Bi", "16c", 0.0904, 0.0904, 0.0904]], "relaxed_in": "r²SCAN+rVV10", "starting_structure": "a calculated one from the Alexandria database"}, "values": {"sites": {"Au": {"isomer_shift_mm_per_s": null, "quadrupole_splitting_mm_per_s": 0.09, "Vzz_1e21_V_per_m2": 0.85, "asymmetry": 0, "Vzz_axis": "along ⟨100⟩"}}}, "ground_state": {"method": "r²SCAN+rVV10", "program": "dft", "energy_above_hull_meV_per_atom": 0, "magnetic_order": "none"}, "notes_on_the_results": {"notes": ["The parameters are for atoms at rest. Velocities are for the γ ray of 77.3 keV. The splitting has the sign of eQVzz, for the ground level's tabulated quadrupole moment Q of +547 mb (Stone, IAEA, INDC(NDS)-0833, 2021).", "At Au the isomer shift comes out as +3.65 mm/s.", "By Löwdin's projections in the DFT code, Au's d orbitals hold 9.61 electrons, and dxy + dx²−y² − (dxz + dyz)/2 − dz² is +0.02, with z along the axis of Vzz. These counts move charge from anions to cations, so they compare only between sites with like neighbours, and to about 0.03 electron. A positive imbalance makes Vzz more positive, but uneven p orbitals, which aren't counted, often outweigh it.", "The isomer shift is against a source in Pt, from the density at the nucleus by a straight line that is fitted to the measured shifts of 12 sites. It misses those by nearly a fifth of their range, so the shift isn't given as a value.", "The remaining notes are on the crystal's structure and ground state.", "The ground state's band edges weren't searched for again with spin–orbit coupling, so its gap with that may be too wide."]}, "run_times": {"this_property": ["r²SCAN+rVV10 single point with electric field gradients (20 atoms, 5×5×5 k-mesh): 55 s on 4 vCPUs (Intel Xeon).", "r²SCAN+rVV10 single point (20 atoms, 5×5×5 k-mesh): 59 s on 4 vCPUs (AMD EPYC).", "Together these used 7.6 vCPU-minutes."]}}